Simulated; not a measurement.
{"material": "amorphous Zr₇₃Hf₂₇ oxynitride with 49% N", "nominal_atomic_percent": {"Hf": 10.36, "N": 30.2, "O": 31.43, "Zr": 28.01}, "how_its_cells_were_made": "The learned potential PET-MAD-S 1.6 cooled 6 melts of about 100 atoms (starting temperature 4300 to 4500 K) at 94 to 300 K/ps, with its pressure corrected to DFT's, to 45% of their starting temperature, and then to 300 K in a few ps. VASP, in r²SCAN+rVV10 without spin, then relaxed each glass's atoms and volume at 0 K. Springs kept the hot anions from pairing. So fast a quench leaves more disorder than a real glass has, and the composition may really crystallise or unmix.", "cell": "Number 3 of 6. One cell's values scatter about the glass's.", "atoms_in_the_cell": {"Hf": 11, "N": 30, "O": 31, "Zr": 27}, "structure": {"method": "A learned potential's quench, last relaxed in r²SCAN+rVV10 by our DFT code.", "cubic_cell_side_angstrom": 10.911, "positions_angstrom": {"Hf": [[7.94, 5.1, 1.25], [10.52, 8.86, 5.64], [0.31, 10.67, 2.87], [9.75, 4.75, 9.6], [4.62, 0.1, 8.59], [4.38, 10.03, 0.69], [8.71, 5.43, 5.7], [2.63, 8.6, 3.15], [6.42, 3.66, 4.14], [9.61, 2.42, 1.83], [5.4, 8.26, 8.01]], "N": [[9.58, 5.87, 7.51], [1.12, 9.56, 6.91], [5.08, 10.54, 2.71], [10.89, 0.9, 1.16], [8.2, 1.17, 1.09], [0.49, 3.92, 8.55], [3.68, 4.81, 1.25], [0.65, 1.75, 6.46], [6.91, 8.47, 4.17], [9.52, 3.77, 0.41], [1.33, 7.62, 4.7], [3.57, 9.46, 7.59], [1.9, 10.33, 4.25], [2.42, 10.3, 1.75], [5.19, 2.69, 2.69], [10.33, 9.1, 1.87], [3.09, 10.6, 10.01], [10.69, 4.87, 5.29], [4.67, 5.06, 4.3], [9.21, 8.99, 7.19], [8.67, 1.16, 6.95], [7.04, 7.22, 8.43], [6.5, 3.86, 0.03], [6.95, 6.85, 1.85], [8.13, 6.07, 10.33], [8.33, 3.43, 8.69], [7.09, 0.93, 4.3], [9.78, 10.23, 4.35], [6.17, 9.96, 7.1], [5.43, 9.23, 9.94]], "O": [[10.52, 1.99, 3.71], [4.39, 4.14, 8.44], [3.43, 1.41, 7.58], [5.19, 6.5, 10.16], [4.28, 8.04, 1.76], [2.83, 2.1, 1.75], [5.41, 1.03, 0.31], [9.51, 7.17, 4.63], [2.22, 7.69, 10.38], [10.61, 6.63, 9.94], [8.0, 3.51, 2.69], [7.72, 9.36, 1.31], [1.03, 1.33, 9.2], [4.1, 8.23, 4.49], [9.79, 6.42, 2.02], [0.16, 9.39, 10.17], [6.39, 1.37, 8.64], [9.13, 0.75, 9.5], [4.14, 0.24, 5.23], [1.73, 7.08, 7.73], [2.7, 2.4, 4.42], [8.23, 3.38, 5.42], [8.37, 9.15, 9.82], [1.38, 4.49, 3.27], [5.51, 2.98, 5.86], [2.41, 4.28, 6.52], [6.67, 4.86, 7.07], [1.71, 7.07, 2.03], [3.06, 2.59, 10.21], [4.4, 6.81, 6.87], [7.2, 5.6, 4.31]], "Zr": [[2.22, 0.26, 6.21], [0.29, 6.19, 3.62], [8.5, 8.16, 2.84], [4.6, 3.09, 0.55], [2.75, 8.03, 6.24], [0.68, 5.47, 7.16], [9.08, 7.52, 8.62], [1.86, 1.03, 0.22], [10.35, 1.96, 8.17], [3.37, 3.99, 3.1], [3.41, 0.75, 3.29], [0.89, 3.11, 4.93], [5.88, 10.16, 4.89], [4.51, 4.77, 6.46], [6.47, 1.06, 2.31], [6.9, 7.92, 10.81], [7.55, 2.18, 10.25], [2.48, 2.99, 8.36], [7.14, 2.67, 7.1], [6.52, 5.23, 9.11], [9.01, 1.12, 4.96], [1.83, 9.2, 8.96], [9.35, 10.39, 0.34], [3.62, 6.62, 0.47], [8.03, 10.38, 8.01], [0.36, 7.72, 0.58], [5.71, 6.98, 3.57]]}}, "density": {"method": "The volume that VASP's r²SCAN+rVV10 gave after the learned potential's quench.", "known_error": "It was 4% from the measured density (root mean square) in 45 oxide glasses and dense films.", "g_per_cm3": 6.83}, "thermal_conductivity": {"method": "Calculated by the harmonic theory of Allen and Feldman, in r²SCAN+rVV10 without spin, by our plane-wave PAW DFT code. That relaxed the cell's atoms again at its volume, to 0.003 eV/Å, and found its force constants by perturbation theory, at 500 eV and Γ. They were interpolated to 4×4×4 wavevectors, with the long-ranged forces of the Born charges. A mode's diffusivity sums its couplings to the others by the heat flux, and we gave that sum's delta function a Gaussian's standard deviation of 1.1 meV, which is four spacings of the lower half of the modes. The modes have Bose–Einstein statistics, and the structure is frozen at every temperature. Anharmonicity, the long free paths of sound waves, any electrons' heat and a film's interfaces are left out.", "known_error": "It usually reads low, and it failed its check on films. For about 55 bulk oxide glasses at room temperature, it gave a median 0.8 of the measured value, and 0.65 to 1.1 for eight in ten. About a quarter of those were measured as diffusivities, which we multiplied by our own heat capacities. For 19 oxide and nitride films the median was 0.8 too, but that range was 0.5 to 1.6, and it predicted the changes between one laboratory's films no better than assuming none. In–Zn and In–Ga–Zn oxides read 0.45 to 0.75, and no oxide of Hf or Zr could be checked. Other temperatures are nearly unchecked, and the cold values can be much lower still, as Si₃N₄'s was at 100 K.", "cautions": ["Some of these results are doubtful; see the notes after them."], "at_300_k_w_per_m_k": 0.922, "along_x_y_and_z_at_300_k_w_per_m_k": [0.907, 0.897, 0.962], "by_temperature_w_per_m_k": {"100 K": 0.458, "150 K": 0.635, "200 K": 0.764, "250 K": 0.856, "300 K": 0.922, "400 K": 1.0, "500 K": 1.05, "600 K": 1.07}, "notes_on_the_results": {"cautions": ["In this cell, the Bragg reflections are near or over our limit for a glass, so there may be some crystalline order."]}}, "dielectric_response": {"method": "Perturbation theory in r²SCAN+rVV10 by our DFT code, on a shifted 2×2×2 mesh, with the ions' part from the harmonic modes at Γ. One soft mode can dominate that part in a cell.", "known_error": "These weren't themselves checked against measurements. In 356 oxide cells both constants were a median 2% above those of a method in VASP, whose static constant erred by about 25% against measured oxides. That one was 1.6 to 1.8 times too high for five of nine films with much La or Zr, and only 0.4 to 0.6 of the four highest measured constants, those of Nb₂O₅, SrTa₂O₆, LaLuO₃ and a bismuth borate.", "electronic_dielectric_constant": 6.32, "static_dielectric_constant": 33.7, "mean_born_charges_e": {"Hf": 4.87, "N": -3.43, "O": -2.79, "Zr": 5.04}}, "notes_on_the_results": {"remarks": ["3 of the 6 melts showed Bragg peaks at first, and ended amorphous only when cooled again, faster."]}, "run_times": ["r²SCAN+rVV10 relaxation, perturbation theory with a field and Allen–Feldman sums in our DFT code (99 atoms): 643 s on 16 vCPUs (AMD EPYC)."]}